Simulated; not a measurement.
{"formula": "Sc2Zr3C4", "space_group": "C2/m", "property": "surface energy and work function", "of": {"face": "(3 1 -2)", "termination": "Sc, with Zr3C4 at 0.14 Å beneath it as cut"}, "method": {"name": "r²SCAN on a slab", "program": "dft", "known_error": "In our r²SCAN tests on four faces of Fe and Ni, work functions were 0.25 to 1.0 eV too low, and Fe's mean surface energy matched measurement; other magnets' are untested."}, "notes": ["The slab was started in the crystal's magnetic order, and no other was tried at the face.", "The surface stress is rough: in our test on one face of a metal, it went from 0.8 to 1.9 N/m with the mesh and the thickness.", "The slab is bare and stoichiometric. A learned potential (PET-OMat) chose its cut and starting positions, from which r²SCAN relaxed it. A reconstruction may have been missed, and no other thickness was tried."], "caution": "The crystal's structure or ground state is in some doubt; see the notes after the results.", "values": {"surface_energy_J_per_m2": 1.53, "work_function_eV": 3.53, "tensile_surface_stress_averaged_over_directions_N_per_m": 1.9, "outer_atoms_move_out_from_slab_middle_A": {"Sc": -0.03}}, "structure": {"cell": {"a": 11.087, "b": 3.333, "c": 8.25, "beta": 120.56}, "sites": [["Sc", "4i", 0.3881, 0, 0.6112], ["Zr", "2a", 0, 0, 0], ["Zr", "4i", 0.2039, 0, 0.8094], ["C", "4i", 0.2059, 0, 0.301], ["C", "4i", 0.3988, 0, 0.0995]], "relaxed_in": "r²SCAN", "starting_structure": "a calculated one from the Alexandria database", "slab": {"atoms": 45, "thickness_A": 11.8, "surface_cell": {"a": 7.42, "b": 7.46, "gamma": 90.9}}}, "ground_state": {"method": "r²SCAN", "program": "dft", "energy_above_hull_meV_per_atom": 16, "magnetic_order": "ferromagnetic", "kind_of_order_is_decided_in_this_method": false}, "notes_on_the_results": {"notes": ["The cut breaks 14.4 Sc–Zr (3.20 to 3.50 Å), 14.4 Zr–Zr (3.23 to 3.35 Å), 10.8 Zr–C (2.35 to 2.38 Å), 5.4 Sc–Sc (3.13 to 3.33 Å) and 3.6 Sc–C (2.27 Å) bonds per nm², for the two new faces together.", "The remaining notes are on the crystal's structure and ground state.", "The magnetic order is undecided, since no order with opposed spins was tried. DFT often gives a metal weak moments that the real one lacks, so this one's may not be real."]}, "run_times": {"this_property": ["The learned potential PET-OMat, first guess at the structure, which DFT may not use (9 atoms): 12 s on 4 vCPUs (AMD EPYC).", "The learned potential PET-OMat, screening and relaxations of candidate slabs, 3 runs (at most 96 atoms): from 31 s (1 face) to 1.8 min (18 faces) on 16 vCPUs, summing to 2.9 min.", "r²SCAN relaxation in a fixed cell, 3 runs (spin-polarised, cell with vacuum): from 76 s (18 atoms, 121 k-points, 6 steps) to 4.2 min (45 atoms, 33 k-points, 5 steps) on 16 vCPUs (Intel Xeon), summing to 8.6 min.", "r²SCAN single point, 3 runs (spin-polarised, cell with vacuum): from 1.7 min (18 atoms, 170 k-points) to 4.7 min (45 atoms, 68 k-points) on 16 vCPUs (Intel Xeon), summing to 11 min.", "r²SCAN single point, 2 runs (9 atoms, spin-polarised): 4.9 min (1,700 k-points) and 19 min (1,904 k-points) on 4 vCPUs.", "r²SCAN single point (9 atoms, 1,792 k-points, spin-polarised): 5 s on one H100 GPU.", "Together these used 7.6 vCPU-hours and 5 s of an H100.", "These runs were for 3 cuts of its faces together."]}}